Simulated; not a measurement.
{"formula": "Cd4BeSe5", "space_group": "I-4", "property": "piezoelectric response", "method": {"name": "r²SCAN+rVV10, from the Berry phases and stresses of strained cells, the Born charges and the vibrations at Γ, at 0 K, with the response to a field in r²SCAN", "program": "dft", "known_error": "In our tests of r²SCAN on three crystals like wurtzite, d₃₃ was 2 to 20% from the measured one, and a soft crystal's coefficients, or those whose electrons' and atoms' parts largely cancel, can be much further off."}, "notes": ["The coefficients are the independent ones of one domain, in Voigt's notation, with x along a and y in the plane of a and b. e is for a held strain, and d for a free crystal.", "The remaining notes are on the crystal's structure and ground state.", "The gap in r²SCAN+rVV10 is typically 20 to 30% too narrow, by our tests."], "caution": "Some of these results are doubtful; see the notes after them.", "values": {"largest_longitudinal_e_C_per_m2": 0.23, "largest_longitudinal_d_pC_per_N": 4.2, "largest_shear_d_pC_per_N": 7.4, "size_of_hydrostatic_d_pC_per_N": 0.0, "largest_longitudinal_g_mV_m_per_N": 48.3, "largest_thickness_coupling_k2_percent": 0.6, "largest_shear_thickness_coupling_k2_percent": 1.7, "largest_clamped_film_e31f_C_per_m2": 0.22, "largest_harvesting_figure_GPa": 0.6, "e_C_per_m2": {"e14": 0.17, "e15": 0.11, "e31": 0.13, "e36": 0.16}, "d_pC_per_N": {"d14": 6.1, "d15": 4.0, "d31": 2.5, "d36": 5.5}, "elastic_constants_GPa": {"C11": 78.9, "C12": 44.5, "C13": 51.0, "C33": 76.4, "C44": 27.1, "C66": 21.7, "C16": 7.7}}, "structure": {"cell": {"a": 9.291, "c": 5.929}, "sites": [["Cd", "8g", 0.1036, 0.2903, 0.4995], ["Be", "2a", 0, 0, 0], ["Se", "2c", 0, 0.5, 0.25], ["Se", "8g", 0.085, 0.8198, 0.7844]], "relaxed_in": "r²SCAN+rVV10", "starting_structure": "a calculated one, made by putting other elements into a structure from the Materials Project or the Crystallography Open Database and relaxing it with the learned potential PET-OMat"}, "ground_state": {"method": "r²SCAN+rVV10", "program": "dft", "energy_above_hull_meV_per_atom": 15, "magnetic_order": "none"}, "notes_on_the_results": {"notes": ["The longitudinal e is largest in size along (x, y, z) = (0.73, 0.38, 0.58), at +0.23 C/m². Of that, −0.73 comes from the electrons with the atoms held, and +0.96 from the atoms' shifts.", "A plate's most nearly longitudinal thickness vibration has a coupling k² of up to 0.6%, with the plate's normal along (x, y, z) = (0.73, 0.38, 0.57). Along it, the static permittivity with the cell held is 9.8, and the stiffness against stretching is 95 GPa. A shear thickness vibration's k² is up to 1.7%, with the normal along (x, y, z) = (0.22, 0.67, 0.71). Its motion is along (x, y, z) = (0.95, −0.31, 0.01), with an e of 0.20 C/m² in size and a stiffness at zero field of 27.3 GPa. The static permittivity along that normal is 9.8.", "In a film that its substrate holds in the plane, the transverse coefficient e₃₁,f, which is the charge on its faces for a stretch in the plane, is up to 0.22 C/m² in size, with the film's normal along (x, y, z) = (0.74, 0.37, 0.57). With that normal, e₃₁,f is −0.22 C/m² for a stretch along (x, y, z) = (0.09, 0.78, −0.62), against −0.20 for one across that. Of the −0.22, +0.68 comes from the electrons with the atoms held, and −0.90 from the atoms' shifts. The harvesting figure e₃₁,f²/ε is up to 0.6 GPa, with the normal along (x, y, z) = (0.74, 0.37, 0.57), where the film's relative permittivity is 9.8.", "In size, the largest longitudinal d is 4.2 pC/N, along (x, y, z) = (0.73, 0.37, 0.58). The largest voltage coefficient g of a plate with electrodes on its faces, which is d over the free crystal's permittivity, both along its normal, is 48.3 mV m/N, along (x, y, z) = (0.73, 0.37, 0.58). The largest shear coefficient of any cut is 7.4 pC/N in size, with the field along c, and the shear in the plane normal to the field. The crystal isn't polar, so an equal pressure on all sides gives no polarisation.", "The electrons' and the atoms' parts largely cancel, so e and the figures that follow from it are rough."]}, "run_times": {"this_property": ["r²SCAN+rVV10 finite-difference Γ-point phonons with their ground state (10 atoms, 96 k-points): 97 s on 16 vCPUs (AMD EPYC).", "r²SCAN DFPT permittivity and Born charges with their ground state (10 atoms, 96 k-points, 8×8×8 k-mesh for the density and further k-points of its own for the field's response): 92 s on 16 vCPUs (AMD EPYC).", "r²SCAN+rVV10 single point with Berry-phase polarisation (10 atoms, 6×6×6 k-mesh): 76 s on 4 vCPUs (AMD EPYC).", "r²SCAN+rVV10 single point with Berry-phase polarisation, 4 runs (10 atoms, 6×6×6 k-mesh): 51 to 94 s each on 16 vCPUs (AMD EPYC), summing to 4.3 min.", "Together these used 2.1 vCPU-hours."]}}